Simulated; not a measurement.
{"formula": "Ca2GeO4", "space_group": "Pnma", "property": "surface energy and band edges", "of": {"face": "(1 0 0)", "termination": "Ca, with 2 O at 0.65 Å beneath it as cut"}, "method": {"name": "r²SCAN on a slab, with HSE06 for the band edges that are marked so", "program": "dft", "known_error": "In our tests on ten faces, ionisation energies were on average 0.4 eV off in HSE06 and 0.8 in r²SCAN, and up to 1.1 and 1.7 too low (MgO), and seven faces' affinities 0.3 and 0.4 eV off on average, and up to 0.9 and 1.2; the surface energy is untested."}, "notes": ["The band edges are the crystal's own, and leave out the face's states in the gap.", "The cut breaks 16.9 Ca–O (2.44 to 2.45 Å) bonds per nm², for the two new faces together.", "The slab is bare and stoichiometric. A learned potential (PET-OMat) chose its cut and starting positions, from which r²SCAN relaxed it, with its middle held. A reconstruction may have been missed.", "The remaining notes are on the crystal's structure and ground state.", "The gap in r²SCAN is typically 20 to 30% too narrow, by our tests."], "caution": "The crystal's structure or ground state is in some doubt; see the notes after the results.", "structure": {"cell": {"a": 11.388, "b": 6.777, "c": 5.238}, "sites": [["Ca", "4a", 0, 0, 0], ["Ca", "4c", 0.2204, 0.25, 0.4923], ["Ge", "4c", 0.4039, 0.25, 0.9303], ["O", "4c", 0.0462, 0.25, 0.7125], ["O", "4c", 0.4072, 0.25, 0.2633], ["O", "8d", 0.1637, 0.5438, 0.2837]], "relaxed_in": "r²SCAN", "starting_structure": "a measured one from the Crystallography Open Database", "slab": {"atoms": 56, "thickness_A": 22.8, "surface_cell": {"a": 5.24, "b": 6.78, "gamma": 90.0}}}, "values": {"surface_energy_J_per_m2": 0.98, "ionisation_energy_eV": 4.88, "electron_affinity_eV": 0.56, "ionisation_energy_hse06_eV": 5.64, "electron_affinity_hse06_eV": 0.18, "gap_at_face_eV": 3.83, "filled_surface_states_above_valence_top_eV": 0.14, "empty_surface_states_below_conduction_bottom_eV": 0.36, "tensile_surface_stress_averaged_over_directions_N_per_m": -1.0, "outer_atoms_move_out_from_slab_middle_A": {"Ca": -0.31}}, "ground_state": {"method": "r²SCAN", "program": "dft", "energy_above_hull_meV_per_atom": 0, "magnetic_order": "none"}, "notes_on_the_results": {"notes": ["The remaining notes are on the crystal's structure and ground state.", "Learned potentials relaxed some other structures of this formula and put them higher, and DFT didn't calculate them, so one may still be lower."]}, "run_times": {"this_property": ["The learned potential PET-OMat, first guess at the structure, which DFT may not use (28 atoms): 11 s on 4 vCPUs (AMD EPYC).", "The learned potential PET-OMat, screening and relaxations of candidate slabs, 3 runs (at most 128 atoms): from 2.1 min (1 face) to 9.9 min (13 faces) on 16 vCPUs, summing to 15 min.", "r²SCAN relaxation in a fixed cell, 6 runs (cell with vacuum): from 28 s (28 atoms, 12 k-points, 5 steps) to 6.8 min (84 atoms, 8 k-points, 6 steps) on 16 vCPUs (AMD EPYC), summing to 20 min.", "r²SCAN single point, 6 runs: from 9 s (28 atoms, 36 k-points) to 46 s (56 atoms, 3 k-points, cell with vacuum) on 4 vCPUs (AMD EPYC), summing to 2.3 min.", "r²SCAN single point, 6 runs (cell with vacuum): from 23 s (56 atoms, 12 k-points) to 1.7 min (84 atoms, 8 k-points) on 16 vCPUs (AMD EPYC), summing to 5.1 min.", "r²SCAN single point with band energies, 3 runs (cell with vacuum): from 3.1 min (56 atoms, 12 k-points, bands at 22 k-points) to 11 min (84 atoms, 8 k-points, bands at 18 k-points) on 16 vCPUs, summing to 21 min.", "r²SCAN single point with band energies, 2 runs (28 atoms, bands at 1 k-point): 9 s (16 k-points) and 26 s (18 k-points) on 4 vCPUs (AMD EPYC).", "HSE06 single point with band energies (28 atoms, 18 k-points, bands at 1 k-point): 77 s on 16 vCPUs (AMD EPYC).", "HSE06 single point, 3 runs (cell with vacuum): from 2.1 min (28 atoms, 6 k-points) to 19 min (56 atoms, 3 k-points) on 16 vCPUs (AMD EPYC), summing to 32 min.", "Together these used 25 vCPU-hours.", "These runs were for 3 cuts of its faces together."]}}